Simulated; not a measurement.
{"formula": "NbMnB", "space_group": "Pmma", "property": "magnetic ground state among collinear orders", "method": {"name": "r²SCAN", "program": "dft", "known_error": "On metals of V to Ni other than oxides and halides in our tests, it told rightly whether a magnet has a net moment or is an antiferromagnet in 82 of 96, made strong magnets' net moments 14% too large on average, and gave moments to 13 of 22 that have no magnetic order. Its competing phases and elements may have used any of our builds. Put on one zero, their energies agreed within 0.13 meV per atom in nine of ten, but about one magnetic run in fifty ended in another state."}, "notes": ["The moments are spins alone, and a site's is that within a sphere whose radius is about 0.4 of its atom's shortest bond.", "A label such as Nb1 counts that element's sites, in the structure's order.", "Moments that are too large can reverse the polarisation's sign, as they do in iron.", "In our tests r²SCAN made most magnetic metals' net moments too large, a few by over half. A weak moment can be several times too large, and even a large one may not be real."], "caution": "Some of these results are doubtful; see the notes after them.", "structure": {"cell": {"a": 10.404, "b": 3.235, "c": 6.136}, "sites": [["Nb", "2e", 0.25, 0, 0.1397], ["Nb", "4i", 0.0477, 0, 0.7674], ["Mn", "2f", 0.25, 0.5, 0.7902], ["Mn", "4j", 0.1259, 0.5, 0.429], ["B", "2e", 0.25, 0, 0.5534], ["B", "4j", 0.0862, 0.5, 0.048]], "relaxed_in": "r²SCAN", "starting_structure": "a calculated one from the Alexandria database"}, "values": {"magnetic_order": "ferrimagnetic", "kind_of_order_is_decided_in_this_method": true, "net_moment_μB_per_formula_unit": 1.12, "magnetisation_T": 0.38, "site_moments_μB": {"Nb1": -0.23, "Nb2": -0.13, "Mn1": -0.7, "Mn2": 2.37, "B1": -0.11}, "spin_polarisation_at_fermi_level_percent": -31, "list_of_orders": [{"order": "parallel spins on Mn2 with Mn1 opposed", "energy_meV_per_magnetic_atom": -25}, {"order": "parallel spins", "energy_meV_per_magnetic_atom": 0}, {"order": "spins opposed in half of the Mn1–Mn2 pairs at 2.56 Å, none of the Mn2–Mn2 pairs at 2.76 Å, none of the Mn1–Mn1 pairs at 3.23 Å and half of the Mn1–Mn2 pairs at 4.13 Å", "energy_meV_per_magnetic_atom": 23}, {"order": "spins opposed in all of the Mn1–Mn2 pairs at 2.56 Å, none of the Mn2–Mn2 pairs at 2.76 Å, all of the Mn1–Mn1 pairs at 3.23 Å and 1/4 of the Mn1–Mn2 pairs at 4.13 Å (0.3 to 1.8 μB on Mn)", "energy_meV_per_magnetic_atom": 52}]}, "ground_state": {"method": "r²SCAN", "program": "dft", "energy_above_hull_meV_per_atom": 76}, "notes_on_the_results": {"notes": ["By their coarse meshes of k-points, the list's energies can be several meV off.", "The polarisation is averaged over about 0.1 eV, and is negative since it favours the minority spin.", "Another structure of this formula, one built by analogy with a form of NbFeB, in space group P-62m, lies 8 meV per atom below the crystal.", "Spins are opposed in all of the Mn1–Mn2 pairs at 2.56 Å and in none of the Mn2–Mn2 pairs at 2.58 Å.", "This is the lowest state found from 40 collinear starts. The list's distances and energies, per Mn, are from rougher runs with fewer k-points, on one structure close to the final one. With the two compared states relaxed and with the full k-points, the best other state whose large spins aren't parallel (spins opposed in none of the Mn1–Mn2 pairs at 2.56 Å, none of Mn2–Mn2 at 2.76 Å, none of Mn1–Mn1 at 3.23 Å and 1/4 of Mn1–Mn2 at 4.13 Å) lies 30 meV per Mn higher. The list leaves out further states, from +38 up.", "The best other state has relaxed into a structure that differs from the ground state's by a strain of up to 4.1% and shifts of up to 0.05 Å. A start with parallel spins that is relaxed from there falls into another state of its spins, and reaches no clearly lower form."]}}